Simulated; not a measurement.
{"formula": "TiCrGe", "space_group": "P-62m", "property": "magnetic ground state among collinear orders", "method": {"name": "r²SCAN", "program": "dft", "known_error": "On metals of V to Ni other than oxides and halides in our tests, it told rightly whether a magnet has a net moment or is an antiferromagnet in 82 of 96, made strong magnets' net moments 14% too large on average, and gave moments to 13 of 22 that have no magnetic order. Its competing phases and elements may have used any of our builds. Put on one zero, their energies agreed within 0.13 meV per atom in nine of ten, but about one magnetic run in fifty ended in another state."}, "notes": ["The moments are spins alone, and a site's is that within a sphere whose radius is about 0.4 of its atom's shortest bond.", "A label such as Ge1 counts that element's sites, in the structure's order.", "The polarisation is averaged over about 0.1 eV.", "Moments that are too large can reverse the polarisation's sign, as they do in iron.", "r²SCAN puts the magnetic metals Cr, Fe and Co too low in energy beside many of their compounds, so one that has been made can seem unstable, most of all where that element is among its competing phases.", "In our tests r²SCAN made most magnetic metals' net moments too large, a few by over half. A weak moment can be several times too large, and even a large one may not be real."], "caution": "Some of these results are doubtful; see the notes after them.", "structure": {"cell": {"a": 6.636, "c": 3.554}, "sites": [["Ti", "3f", 0.4109, 0, 0], ["Cr", "3g", 0.749, 0, 0.5], ["Ge", "1a", 0, 0, 0], ["Ge", "2d", "1/3", "2/3", 0.5]], "relaxed_in": "r²SCAN", "starting_structure": "a calculated one from the Open Quantum Materials Database"}, "values": {"magnetic_order": "ferrimagnetic", "kind_of_order_is_decided_in_this_method": true, "net_moment_μB_per_formula_unit": 1.74, "magnetisation_T": 0.45, "site_moments_μB": {"Ti": -0.71, "Cr": 2.46, "Ge1": -0.1}, "spin_polarisation_at_fermi_level_percent": 6, "list_of_orders": [{"order": "parallel spins on Cr with Ti opposed", "energy_meV_per_magnetic_atom": 0}, {"order": "spins opposed in none of the Cr–Cr pairs at 2.88 Å, half at 3.55 Å and none at 4.38 Å", "energy_meV_per_magnetic_atom": 143}, {"order": "spins opposed in none of the Cr–Cr pairs at 2.88 Å, none at 3.55 Å and 2/3 at 4.38 Å", "energy_meV_per_magnetic_atom": 153}, {"order": "spins opposed in none of the Cr–Cr pairs at 2.88 Å, all at 3.55 Å and 2/3 at 4.38 Å", "energy_meV_per_magnetic_atom": 155}]}, "ground_state": {"method": "r²SCAN", "program": "dft", "energy_above_hull_meV_per_atom": 8}, "notes_on_the_results": {"notes": ["By their coarse meshes of k-points, the list's energies can be several meV off.", "This is the lowest state found from 12 collinear starts. The list's distances and energies, per Cr, are from rougher runs with fewer k-points, on the structure relaxed from parallel spins. With the two compared states relaxed and with the full k-points, the best other state whose large spins aren't parallel (spins opposed in none of the pairs at 2.88 Å, all at 3.55 Å and 2/3 at 4.38 Å) lies 143 meV per Cr higher. The list leaves out further states, from +177 up."]}}